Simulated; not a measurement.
{"formula": "Cs2NaFe(CN)6", "space_group": "P2_1/c", "property": "electric field gradients and quadrupole couplings", "method": {"name": "r²SCAN", "program": "dft", "known_error": "In our tests on 74 crystals, none a known magnet or with a U, 83 quadrupole couplings lay typically 10% from the measured ones, but small ones can be far off, and in four salts with nearly degenerate d orbitals Fe's Mössbauer splittings were mostly 1.6 to 3 times too large."}, "notes": ["The gradients are for atoms at rest. Vzz is the tensor's principal value of largest size. A coupling is the size of eQVzz/h, for the isotope's tabulated quadrupole moment Q (Stone, IAEA, INDC(NDS)-0833, 2021). A site's number counts its element's sites in the structure's order.", "The gradients are those of the magnetic state, whose order, uneven filling of the orbitals or slight distortion can give a site a gradient or an asymmetry that the structure's symmetry forbids. Where it makes a site's atoms differ, the largest is given. An NQR line leaves out the hyperfine field of that order, which would split it.", "The remaining notes are on the crystal's structure and ground state.", "r²SCAN can choose the wrong magnetic order, or give one to a crystal that really has none."], "caution": "Some of these results are doubtful; see the notes after them.", "values": {"sites": {"Cs": {"Vzz_1e21_V_per_m2": -2.54, "asymmetry": 0.88, "isotope": "133Cs", "quadrupole_coupling_size_MHz": 0.21, "highest_NQR_line_MHz": 0.041}, "Na": {"Vzz_1e21_V_per_m2": -0.22, "asymmetry": 0.82, "Vzz_axis": "towards a neighbouring N", "isotope": "23Na", "quadrupole_coupling_size_MHz": 0.554, "highest_NQR_line_MHz": 0.306}, "Fe": {"Vzz_1e21_V_per_m2": 12.0, "asymmetry": 0.08}, "C1": {"Vzz_1e21_V_per_m2": -5.73, "asymmetry": 0.01}, "C2": {"Vzz_1e21_V_per_m2": -5.74, "asymmetry": 0.0}, "C3": {"Vzz_1e21_V_per_m2": -5.73, "asymmetry": 0.01}, "N1": {"Vzz_1e21_V_per_m2": -7.86, "asymmetry": 0.19, "isotope": "14N", "quadrupole_coupling_size_MHz": 3.89, "highest_NQR_line_MHz": 3.1}, "N2": {"Vzz_1e21_V_per_m2": -7.7, "asymmetry": 0.11, "isotope": "14N", "quadrupole_coupling_size_MHz": 3.8, "highest_NQR_line_MHz": 2.95}, "N3": {"Vzz_1e21_V_per_m2": -7.8, "asymmetry": 0.15, "isotope": "14N", "quadrupole_coupling_size_MHz": 3.85, "highest_NQR_line_MHz": 3.04}}}, "structure": {"cell": {"a": 7.385, "b": 7.834, "c": 13.051, "beta": 123.8}, "sites": [["Cs", "4e", 0.2318, 0.0577, 0.7497], ["Na", "2a", 0, 0, 0], ["Fe", "2d", 0.5, 0, 0.5], ["C", "4e", 0.2699, 0.1429, 0.4767], ["C", "4e", 0.3349, 0.703, 0.9736], ["C", "4e", 0.369, 0.0083, 0.326], ["N", "4e", 0.1293, 0.2296, 0.4621], ["N", "4e", 0.2339, 0.6739, 0.4574], ["N", "4e", 0.2914, 0.0164, 0.2204]], "relaxed_in": "r²SCAN", "starting_structure": "a calculated one from the Materials Cloud three-dimensional crystals database, as copied in the data set Massive Atomic Diversity"}, "ground_state": {"method": "r²SCAN", "program": "dft", "energy_above_hull_meV_per_atom": 95, "magnetic_order": "ferromagnetic", "kind_of_order_is_decided_in_this_method": false}, "notes_on_the_results": {"notes": ["Where the asymmetry is near 1, Vzz's sign and axis say little.", "The remaining notes are on the crystal's structure and ground state.", "The crystal's relaxation began in space group P4/mnc with 32 atoms in the primitive cell, and didn't keep that symmetry.", "The magnetic order is undecided, since the lowest states are too close to rank with confidence. The spins lie 7.6 Å or more apart and hardly couple, so they would be paramagnetic at all but the lowest temperatures.", "Without a U, the gap in r²SCAN of a compound with moments on an open d shell can be several times too narrow."]}, "run_times": {"this_property": ["r²SCAN single point with electric field gradients (128 atoms, 32 k-points, spin-polarised): 8.2 min on 32 vCPUs (AMD EPYC)."]}}